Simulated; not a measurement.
{"formula": "CuNbO3", "space_group": "Pnma", "property": "Bader charges", "method": {"name": "r²SCAN, with Bader's analysis of the density", "program": "our DFT code", "known_error": "In our tests on over 100 crystals, our DFT code's and VASP's mean charges of an element differed by 0.01 e in the median, and by about 0.3 e at most, in perchlorates, where our DFT code's match a calculation with all the electrons."}, "notes": ["A Bader charge is not an oxidation state: in a salt it's usually smaller, and in an alloy it also counts how the atoms share the space.", "Our own script averages the atoms' charges, and gives any maximum of the density on a bond between two like atoms of a non-metal or metalloid to those atoms.", "The remaining notes are on the crystal's structure and ground state.", "r²SCAN binds monovalent Cu in oxides too weakly against divalent Cu and the metal, by about 0.1 eV for each Cu atom in our test against measurement. So it makes Cu₂O unstable against CuO and Cu, though the real one is stable.", "r²SCAN puts Cu's and Ag's filled d levels too high, so such a compound's gap is typically 0.8 to 1.5 eV too narrow, and can close."], "caution": "The crystal's structure or ground state is in some doubt; see the notes after the results.", "values": {"mean_charges_e": {"Cu": 0.85, "Nb": 2.83, "O": -1.23}, "mean_basin_volumes_Å3": {"Cu": 11.7, "Nb": 9.1, "O": 11.8}}, "structure": {"cell": {"a": 5.629, "b": 7.718, "c": 5.175}, "sites": [["Cu", "4c", 0.0742, 0.25, 0.4806], ["Nb", "4a", 0, 0, 0], ["O", "4c", 0.0211, 0.25, 0.1104], ["O", "8d", 0.2004, 0.0559, 0.6935]], "relaxed_in": "r²SCAN", "starting_structure": "a calculated one from the Open Quantum Materials Database"}, "ground_state": {"method": "r²SCAN", "program": "our DFT code", "energy_above_hull_meV_per_atom": 97, "magnetic_order": "none"}, "notes_on_the_results": {"notes": ["The remaining notes are on the crystal's structure and ground state.", "Another structure of this formula, a measured one (COD 1530352) in space group C2/m, lies 65 meV per atom below the crystal."]}, "run_times": {"this_property": ["Our DFT code, r²SCAN single point with Bader charges (20 atoms, 180 k-points): 38 s on 4 vCPUs (AMD EPYC)."]}}